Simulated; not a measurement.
{"formula": "CaMgPd", "space_group": "P-62m", "property": "plasma frequency and Fermi velocity", "method": {"name": "r²SCAN", "program": "The DFT code and BoltzTraP2 26.3.1", "known_error": "In our tests on 28 metals, its plasma frequencies missed the measured ones by 13% in the median and were mostly too high, most of all in the magnets Fe and FeSn, at 1.7 and 2.6 times the measured."}, "notes": ["BoltzTraP2 interpolated the bands from 592 irreducible k-points. The sums over the Fermi surface are at 300 K, without spin–orbit coupling. The plasma frequency is Drude's, unscreened. All electrons are taken to have one mean free path λ, which isn't calculated. Correlations that make electrons heavier are left out."], "caution": "The crystal's structure or ground state is in some doubt; see the notes after the results.", "structure": {"cell": {"a": 7.37, "c": 4.265}, "sites": [["Ca", "3f", 0.4141, 0, 0], ["Mg", "3g", 0.7568, 0, 0.5], ["Pd", "1a", 0, 0, 0], ["Pd", "2d", "1/3", "2/3", 0.5]], "relaxed_in": "r²SCAN", "starting_structure": "a calculated one from the Open Quantum Materials Database"}, "values": {"plasma_frequency_eV": 4.38, "rms_fermi_velocity_1e5_m_per_s": 6.92, "resistivity_times_mean_free_path_1e-16_ohm_m2": 18.5, "lowest_plasma_frequency_eV": 4.19, "highest_plasma_frequency_eV": 4.47, "resistivity_times_mean_free_path_along_best_axis_1e-16_ohm_m2": 18.1, "resistivity_times_mean_free_path_along_worst_axis_1e-16_ohm_m2": 19.3}, "ground_state": {"method": "r²SCAN", "program": "dft", "energy_above_hull_meV_per_atom": 9, "magnetic_order": "none"}, "notes_on_the_results": {"notes": ["The plasma frequency is 4.47 eV in the ab plane and 4.19 along c, with a root mean square of 4.38. On their own k-mesh, these sums have 0.34 states per eV and atom at the Fermi level.", "The resistivity times λ is 18.1 × 10⁻¹⁶ Ω m² in the ab plane and 19.3 along c, with a harmonic mean of 18.5.", "The remaining notes are on the crystal's structure and ground state.", "The crystal lies 9 meV per atom above another structure of this formula, one from the Materials Project in space group Pnma."]}, "run_times": {"this_property": ["r²SCAN single point with band energies, 2 runs (9 atoms, 243 k-points): 18 s (bands at 48 k-points) and 35 s (bands at 108 k-points) on 4 vCPUs (AMD EPYC).", "r²SCAN single point with band energies, 5 runs (9 atoms, 243 k-points): from 14 s (bands at 252 k-points) to 22 s (bands at 320 k-points) on 16 vCPUs (AMD EPYC), summing to 93 s.", "BoltzTraP2, band interpolation and Boltzmann transport, 4 runs (9 atoms, 5 bands): from 7 s (48 irreducible k-points) to 10 s (592 irreducible k-points) on 4 vCPUs (AMD EPYC), summing to 35 s.", "Together these used 31 vCPU-minutes."]}}